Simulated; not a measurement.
{"formula": "Ba4SeS3", "space_group": "Cmmm", "property": "point defect", "of": {"defect": "Cl on S's site", "site": ["S", "4e", 0.25, 0.25, 0]}, "method": {"name": "HSE06 supercell at one k-point, with the atoms held where r²SCAN+rVV10 left them after a search in PBEsol, and corrected for its size", "program": "VASP 6.6.1, with our DFT code for the band gap and the permittivities, and pydefect 0.10.1 for the correction"}, "notes": ["Only the nearest neighbours are listed, so longer bonds may be left out.", "The remaining notes are on the crystal's structure and ground state.", "The gap in r²SCAN+rVV10 is typically 20 to 30% too narrow, by our tests."], "caution": "Some of these results are doubtful; see the notes after them.", "structure": {"cell": {"a": 9.118, "b": 12.894, "c": 4.558}, "sites": [["Ba", "4g", 0.2446, 0, 0], ["Ba", "4j", 0, 0.2473, 0.5], ["Se", "2c", 0.5, 0, 0.5], ["S", "2d", 0, 0, 0.5], ["S", "4e", 0.25, 0.25, 0]], "relaxed_in": "r²SCAN+rVV10", "starting_structure": "a calculated one from the Alexandria database"}, "values": {"host_band_gap_eV": 2.99, "stable_charges": [1, 0], "further_charges_may_be_stable": true, "transition_levels": [{"charges": "+1/0", "above_valence_band_eV": 2.96, "below_conduction_band_eV": 0.04, "kind": "shallow donor"}]}, "ground_state": {"method": "r²SCAN+rVV10", "program": "our DFT code", "energy_above_hull_meV_per_atom": 5, "magnetic_order": "none"}, "notes_on_the_results": {"notes": ["Charges from +1 to −1 were calculated, in a supercell of 48 atoms whose images lie 12.1 Å apart. There, at one mean-value k-point, away from Γ, VASP relaxed eight defect structures with PBEsol, and then, with r²SCAN+rVV10, the best at each charge that the defect held. A relaxation stops, often at its first step in the second functional, once it is predicted to gain under 4 meV more in the first or 8 meV in the second, and that gain is counted. One that runs out of steps may have up to 50 meV left. The size correction (after Kumagai and Oba) uses a static permittivity of 12.7. Of two sites it is on the one that is lowest at a charge of +1, by 0.15 eV in PBEsol. Its other charges were started only there, and on another site its levels may differ.", "VASP then ran HSE06 on two of the defect's structures and on the perfect cell, with the atoms held. Those are the states that were stable in r²SCAN or might become so, and the hybrid hasn't tested any other charge. The valence-band top is the perfect cell's highest level, moved by r²SCAN's step from its k-point to the true top, and the gap of 3.0 eV is HSE06's by our DFT code.", "As the Fermi level rises through the gap, the defect's charge goes from +1 to 0. (+1/0) is shallow: no deeper state of its electron was found, and a hydrogen-like model with a calculated band mass of 0.41 free-electron masses binds it by roughly 0.035 eV. No negative state was found to be stable in the gap.", "Counting from the valence-band top, the study from r²SCAN+rVV10's energies, in the same gap, has (+1/0) shallow, about 0.035 eV from the conduction-band bottom by a hydrogen-like model.", "At a charge of +1, it has 6 Ba at 3.35 Å, where S had 6 Ba at 3.22 Å.", "In HSE06 some of the charge is in a band at a charge of 0, so that state is left out.", "At a charge of −1 the extra electrons spread widely from each of the search's usual starting structures that settled in PBEsol, whose conduction band lies too low. So two distorted starting structures were relaxed again at a k-point where that band lies 0.58 eV higher. None gave a settled structure with those electrons localised in the gap. A DX centre isn't ruled out.", "These further numbers aren't settled. A state at a charge of 0 isn't counted, since some of the charge is in a band. If it is counted, then by HSE06's own states, at +1 and 0, (+1/0) lies 0.06 eV below the conduction-band bottom. The energy of so spread an electron depends on the cell. At its one k-point, the perfect crystal's lowest empty level lies 0.15 eV above the conduction-band bottom, and the electron gains up to 0.08 eV by exchange with itself.", "A shallow level's depth isn't the hybrid's own, since the model takes its mass and permittivity from the study in r²SCAN. HSE06 often makes so wide a gap too narrow, by a few tenths of an eV or, in the widest, by over 2 eV, so levels may lie further from one edge or both than is given, and one just inside the true gap may be missed."], "on_the_method": {"known_error": "Twenty donors' levels were 0.13 eV from measured ones on average, but the eight deeper than 0.1 eV were 0.3 off and the worst 1.2."}}, "run_times": {"this_property": ["Our DFT code, r²SCAN single point, 2 runs (8 atoms): 7 s (32 k-points) and 11 s (128 k-points) on 4 vCPUs (AMD EPYC).", "Our DFT code, r²SCAN single point with band energies, 2 runs (8 atoms, 32 k-points): 9 s (bands at 15 k-points) and 15 s (bands at 63 k-points) on 4 vCPUs (AMD EPYC).", "Our DFT code, HSE06 single point with band energies (8 atoms, 45 k-points, bands at 3 k-points): 53 s on 16 vCPUs (Intel Xeon).", "Our DFT code, r²SCAN single point with band energies (8 atoms, 105 k-points, bands at 4 k-points): 14 s on 4 vCPUs (Intel Xeon).", "Our DFT code, r²SCAN DFPT Γ-point phonons, permittivity and Born charges with their ground state (8 atoms, 54 k-points, further k-points of its own for the field's response): 37 s on 16 vCPUs (Intel Xeon).", "pydefect, finite-size charge corrections, 8 runs: 2 to 3 s each on 4 vCPUs, summing to 20 s.", "Its runs, timed or not, include those on the perfect crystal, and the semilocal search for the defect's structures."]}}